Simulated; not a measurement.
{"formula": "Tl2MoF6", "space_group": "P-3m1", "property": "magnetocrystalline anisotropy and orbital moments", "method": {"name": "r²SCAN with spin–orbit coupling, in the projected form, by second variation, and then self-consistently", "program": "dft", "known_error": "Our tests hardly cover such a crystal, and so don't give its error. r²SCAN has no unique form for spins that can tilt. On 60 random magnets with small cells, in the DFT code but with older PAW data and coarser k-meshes, the spin–orbit part in its multicollinear form, which we trust less, differed from the projected form's by a median of 21%, and had the other sign for 6."}, "notes": ["These values belong to the calculated collinear order, which may well not be the real one, and another order would have others.", "With 4d and 5d ions we have set three insulators against measurements, whose sizes are uncertain by a factor of two or three. For SrRu₂O₆ and NaOsO₃ r²SCAN gave the measured easy axis, but a smaller size, by up to about five times, or fifteen with canting left out. For (NH₄)₂ReF₆, with rubidium standing in for its ammonium, it gave about twice the size that a powder's susceptibility suggests, and the other sign.", "The anisotropy is for 0 K, and includes the dipolar energy. We haven't tested the orbital moments against measurements.", "The remaining notes are on the crystal's structure and ground state.", "The gap in r²SCAN+U may be too narrow, but a U on Mo or W can also open a gap in a crystal that is really a metal.", "r²SCAN+U can choose the wrong magnetic order, or give one to a crystal that really has none."], "caution": "Some of these results are doubtful; see the notes after them.", "values": {"anisotropy_constant_MJ_per_m3": -3.16, "anisotropy_energy_meV_per_magnetic_atom": -3.0, "easy_plane_at_right_angles_to": "c", "direction_is_clear_of_the_known_error": null, "spin_magnetisation_T": 0.16, "orbital_moments_μB": {"spins along c": {"Mo": -0.062}, "spins along a": {"Mo": -0.143}}}, "structure": {"cell": {"a": 5.994, "c": 4.83}, "sites": [["Tl", "2d", "1/3", "2/3", 0.3129], ["Mo", "1a", 0, 0, 0], ["F", "6i", 0.1562, 0.8438, 0.7687]], "relaxed_in": "r²SCAN+U (U = 2.7 eV on Mo)", "starting_structure": "a calculated one, made by putting other elements into a structure from the Materials Project or the Crystallography Open Database and relaxing it with the learned potential PET-OMat"}, "ground_state": {"method": "r²SCAN+U", "program": "dft", "energy_above_hull_meV_per_atom": 0, "magnetic_order": "ferromagnetic", "kind_of_order_is_decided_in_this_method": false}, "notes_on_the_results": {"notes": ["These values may be far off, even in sign, since it is an insulator whose Mo has 2 of one spin's d orbitals, and none of the other's, over 80% full.", "Spin–orbit coupling is added to the collinear state by second variation, and then self-consistently. In r²SCAN the spin moments within atomic spheres are Mo 1.10, F 0.04 μB. This calculation leaves out the U, so its moments and gap differ from the ground state's. Without spin–orbit coupling, and on a rough k-mesh, the gap is about 0.5 eV. With the coupling, the narrowest in the self-consistent runs is 0.48 eV.", "The spins come out lying in the plane at right angles to c. Along c they cost 2.97 meV per magnetic atom more, so K = −3.16 MJ/m³.", "In meV per magnetic atom, the energy along a less that along c is made of −2.98 from spin–orbit coupling in second variation, +0.01 from making it self-consistent and +0.00 from the dipolar fields between the atoms (without a sample's shape). Half the change in each element's spin–orbit energy is Tl +0.13, Mo −2.84, F −0.16. That splits what two elements cause together equally between them, and would add up to the first part if second order were exact.", "Orbital moments are means over a site's atoms, projected on orthogonalised (Löwdin) atomic orbitals, in second variation, and positive where parallel to the atom's spin.", "The anisotropy field 2|K|/M would be 51.3 T, but no field, magnetic hardness or energy product is given as a value where μ₀M is under 0.2 T.", "The dipolar part is summed over the spin density of the run without spin–orbit coupling. It leaves out each atom's field on itself, taking an atom to be all the points that lie nearest to it.", "In its projected form, r²SCAN sees the spin density only along the direction that is being tested, so a tilt of the spins away from that direction has no exchange field.", "The finest k-mesh has 1,200 points, with a smearing of 0.05 eV. The directions are compared by their free energies at that smearing. The PAW data and the cutoff, of 627 eV, are the defaults of the DFT code.", "The remaining notes are on the crystal's structure and ground state.", "The magnetic order is undecided, since the lowest states are too close to rank with confidence.", "The gap depends on the order: in r²SCAN+U and on the same k-points, another state, with opposed spins and no net moment, has a gap that is 0.06 eV wider."]}, "run_times": {"this_property": ["r²SCAN single point, 2 runs (9 atoms, spin-polarised): 5 s (80 k-points) and 8 s (150 k-points) on 8 vCPUs (Intel Xeon).", "NumPy and SciPy, dipolar sum over the spin density: 6 s on 8 vCPUs (Intel Xeon).", "r²SCAN single point with force-theorem magnetic anisotropy, continued from the converged state (9 atoms, 150 k-points, 1,200-point k-mesh for the non-self-consistent bands, spin-polarised): 82 s on 8 vCPUs (Intel Xeon).", "r²SCAN+SOC single point, 2 runs (9 atoms, 1,200 k-points, non-collinear): 95 s to 6.8 min each on 8 vCPUs (Intel Xeon).", "Together these used 80 vCPU-minutes."]}}